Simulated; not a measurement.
{"formula": "Ba2Sn3Sb6", "space_group": "Pnma", "property": "orbital make-up of the electronic states", "method": {"name": "r²SCAN+rVV10, with Löwdin's projections of the states", "program": "our DFT code", "known_error": "In our tests on 61 crystals, our DFT code and VASP agreed within 0.05 eV on a centre and 1 point on a share nine times in ten, but another choice of orbitals often changes a share by 10 to 60% of itself, and typically moves a centre by 0.1 eV, or by 0.3 for an early metal's d and 0.7 for a metal's p."}, "notes": ["Our DFT code projects the states on free atoms' orbitals, made orthogonal by Löwdin's method, and our own script averages over energy, so counts and shares are approximate.", "A shell's centre is the mean energy of the middle 80% of its filled states, over all its element's atoms, and its marks are the means around their 10% and 90% points. Its count includes its share of the bonds, so a formally empty shell has one too.", "Energies are from the valence-band top, and states are counted down to −17 eV. A shell may have gaps between its marks, so its centre is a mean and needn't be a level. Weight in a distant band can pull a mark far out, and the centre too.", "The shares of the highest filled and the lowest empty state are means over any states that are degenerate with them. Those within 0.3 eV can differ, since a flatter band nearby can outweigh that state.", "The rest of the states lies in shells that aren't named, such as most elements' outer s, or in no orbital, as between the atoms. Most metals' empty p shells aren't projected on, so their neighbours' counts and shares take in part of that weight.", "The empty d shell of Ba is projected on for the shares, and not for the counts.", "The d shell of Ba is wide enough to take in part of the neighbours' states, so its weight in the filled states can be too high.", "These states are calculated without spin–orbit coupling, which would split Ba 5p, Sb 5p and Sn 5p."], "caution": "The crystal's structure or ground state is in some doubt; see the notes after the results.", "structure": {"cell": {"a": 13.459, "b": 4.434, "c": 24.806}, "sites": [["Ba", "4c", 0.0492, 0.25, 0.0794], ["Ba", "4c", 0.1305, 0.25, 0.3907], ["Sn", "4c", 0.0423, 0.25, 0.2504], ["Sn", "4c", 0.196, 0.25, 0.733], ["Sn", "4c", 0.3203, 0.25, 0.0973], ["Sb", "4c", 0.0662, 0.25, 0.6439], ["Sb", "4c", 0.1605, 0.25, 0.9214], ["Sb", "4c", 0.3032, 0.25, 0.4966], ["Sb", "4c", 0.348, 0.25, 0.3012], ["Sb", "4c", 0.3851, 0.25, 0.6849], ["Sb", "4c", 0.4301, 0.25, 0.9969]], "relaxed_in": "r²SCAN+rVV10", "starting_structure": "a measured one from the Crystallography Open Database"}, "values": {"filled_shells": {"Ba 5p": {"electrons_per_atom": 6.0, "centre_eV": -13.93, "lower_mark_eV": -14.1, "upper_mark_eV": -13.5}, "Sn 5s": {"electrons_per_atom": 1.6, "centre_eV": -7.11, "lower_mark_eV": -10.8, "upper_mark_eV": -2.5}, "Sn 5p": {"electrons_per_atom": 2.4, "centre_eV": -3.31, "lower_mark_eV": null, "upper_mark_eV": -1.2}, "Sb 5s": {"electrons_per_atom": 1.7, "centre_eV": -9.25, "lower_mark_eV": -11.1, "upper_mark_eV": -5.0}, "Sb 5p": {"electrons_per_atom": 3.6, "centre_eV": -2.69, "lower_mark_eV": -6.5, "upper_mark_eV": -1.0}}, "shares_within_0.3_eV_of_the_valence_band_top_percent": {"Sb 5p": 62, "Ba 5d": 15, "Sn 5p": 11, "Sn 5s": 6, "Sb 5s": 2, "the rest": 4}, "shares_within_0.3_eV_of_the_conduction_band_bottom_percent": {"Sb 5p": 50, "Sn 5p": 12, "Ba 5d": 11, "Sb 5s": 10, "Sn 5s": 9, "the rest": 7}, "shares_of_the_highest_filled_state_percent": {"Sb 5p": 52, "Sn 5p": 18, "Ba 5d": 17, "Sn 5s": 6, "Sb 5s": 3, "the rest": 5}, "shares_of_the_lowest_empty_state_percent": {"Sb 5p": 45, "Sn 5p": 15, "Sb 5s": 13, "Sn 5s": 12, "Ba 5d": 10, "the rest": 5}}, "ground_state": {"method": "r²SCAN+rVV10", "program": "our DFT code", "energy_above_hull_meV_per_atom": 0, "magnetic_order": "none"}, "notes_on_the_results": {"notes": ["Part of Sn 5p lies far down, among the s bands, which pull its lower mark down to −9.5 eV, so that isn't given as a value.", "The highest energy at which Ba 5p holds most of the states is −13.70 eV, and the next band begins 1.75 eV above that.", "The remaining notes are on the crystal's structure and ground state.", "The ground state's band edges weren't searched for again with spin–orbit coupling, so its gap with that may be too wide.", "In r²SCAN+rVV10, a gap as narrow as this crystal's is often half the real one, or less."]}, "run_times": {"this_property": ["Our DFT code, r²SCAN+rVV10 single point with density of states, 2 runs (44 atoms, 63 k-points, 195-point k-mesh for the density of states): 9.5 to 9.7 min each on 16 vCPUs (AMD EPYC).", "Of these, the runs added for the analysis of the shells (methods run: r²SCAN+rVV10) used 2.6 vCPU-hours.", "Of these, the runs added for the analysis of the band edges (methods run: r²SCAN+rVV10) used 2.5 vCPU-hours.", "A calculation may also rest on runs that weren't added for it."]}}